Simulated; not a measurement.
{"series": "Si adatoms on faces of Ni", "what_changes": "the face", "about": "These values are gathered from the members' own records, and the series may have further members that aren't given here. A pair of members is compared in the methods that have both. The methods disagree on it if two put it in opposite orders, each by more than any stated margin, and it's otherwise too close to tell if one is within that margin. Signs are counted likewise. A percentage is null where the mean size is within the margin. Agreement between methods doesn't show that they're right.", "quantities": [{"quantity": "barrier for hopping, in the easiest direction, in eV", "methods_and_checks": ["Plane-wave PAW in the DFT code. Sites and paths were searched on a learned potential that was corrected to each member's first method, and were converged in every semilocal one, while any hybrid's values are single points. A barrier for hopping is the highest saddle on the lowest route that was found from the adatom's lowest site to a copy of it, less that site's energy. On flat faces, mostly of metals, r²SCAN+rVV10's barriers have a median error of 26% against 87 measurements, which misses our mark of 20%."], "members": [{"member": "Ni(100)", "RPBE": 0.976, "r²SCAN+rVV10": 1.034}, {"member": "Ni(111)", "RPBE": 0.11, "r²SCAN+rVV10": 0.125}], "agreement": {"margin": 0.02, "r²SCAN+rVV10 against RPBE": {"on_each_member's_sign": {"agree": 2, "disagree": 0}, "on_each_pair's_order": {"agree": 1, "disagree": 0}, "mean_difference": 0.0365, "mean_absolute_difference_as_percent_of_the_mean_size": 6.7, "mean_absolute_difference_in_changes_between_members_as_percent_of_their_mean_size": 5.0}}}, {"quantity": "adsorption energy, in eV", "methods_and_checks": ["Plane-wave PAW in the DFT code. Sites and paths were searched on a learned potential that was corrected to each member's first method, and were converged in every semilocal one, while any hybrid's values are single points. An adsorption energy is from the clean slab and the free atom, and is negative where the atom binds. Against 26 measured adsorption energies of metal atoms, nearly all on metals, r²SCAN+rVV10's median error is 26% (0.53 eV; always guessing the measured median gives 15%), and it binds too strongly in 21. That misses our mark of 10%."], "members": [{"member": "Ni(100)", "RPBE": -5.339, "r²SCAN+rVV10": -6.045}, {"member": "Ni(111)", "RPBE": -4.692, "r²SCAN+rVV10": -5.351}], "agreement": {"margin": 0.02, "r²SCAN+rVV10 against RPBE": {"on_each_member's_sign": {"agree": 2, "disagree": 0}, "on_each_pair's_order": {"agree": 1, "disagree": 0}, "mean_difference": -0.682, "mean_absolute_difference_as_percent_of_the_mean_size": 13.6, "mean_absolute_difference_in_changes_between_members_as_percent_of_their_mean_size": 7.3}}}]}